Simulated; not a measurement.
{"formula": "C5H8O3S2", "space_group": "P2_1/c", "property": "electric field gradients and quadrupole couplings", "method": {"name": "r²SCAN+rVV10", "program": "dft", "known_error": "In our tests on 74 crystals, 83 quadrupole couplings of various elements lay typically 10% from the measured ones, and within 25% four times in five, though small ones can be far off."}, "notes": ["The gradients are for atoms at rest. Vzz is the tensor's principal value of largest size. A coupling is the size of eQVzz/h, for the isotope's tabulated quadrupole moment Q (Stone, IAEA, INDC(NDS)-0833, 2021). A site's number counts its element's sites in the structure's order.", "Our tests had no ²H. Where water or a CH₃, NH₃ or NH₄ group turns, a measured coupling is an average, and can be far smaller.", "The remaining notes are on the crystal's structure and ground state.", "In a crystal of molecules, the gap in r²SCAN+rVV10 was typically 35 to 45% narrower than by G₀W₀ in our tests."], "caution": "Some of these results are doubtful; see the notes after them.", "values": {"sites": {"C1": {"Vzz_1e21_V_per_m2": 5.38, "asymmetry": 0.07}, "C2": {"Vzz_1e21_V_per_m2": 0.88, "asymmetry": 0.23}, "C3": {"Vzz_1e21_V_per_m2": 2.56, "asymmetry": 0.51}, "C4": {"Vzz_1e21_V_per_m2": 3.98, "asymmetry": 0.72}, "C5": {"Vzz_1e21_V_per_m2": -2.18, "asymmetry": 0.98}, "H1": {"Vzz_1e21_V_per_m2": 2.8, "asymmetry": 0.04, "isotope": "2H", "quadrupole_coupling_size_MHz": 0.194, "highest_NQR_line_MHz": 0.147}, "H2": {"Vzz_1e21_V_per_m2": 2.52, "asymmetry": 0.06, "isotope": "2H", "quadrupole_coupling_size_MHz": 0.174, "highest_NQR_line_MHz": 0.133}, "H3": {"Vzz_1e21_V_per_m2": 2.68, "asymmetry": 0.09, "isotope": "2H", "quadrupole_coupling_size_MHz": 0.185, "highest_NQR_line_MHz": 0.143}, "H4": {"Vzz_1e21_V_per_m2": 2.69, "asymmetry": 0.07, "isotope": "2H", "quadrupole_coupling_size_MHz": 0.186, "highest_NQR_line_MHz": 0.143}, "H5": {"Vzz_1e21_V_per_m2": 2.63, "asymmetry": 0.08, "isotope": "2H", "quadrupole_coupling_size_MHz": 0.182, "highest_NQR_line_MHz": 0.14}, "H6": {"Vzz_1e21_V_per_m2": 2.79, "asymmetry": 0.03, "isotope": "2H", "quadrupole_coupling_size_MHz": 0.193, "highest_NQR_line_MHz": 0.146}, "H7": {"Vzz_1e21_V_per_m2": 2.81, "asymmetry": 0.03, "isotope": "2H", "quadrupole_coupling_size_MHz": 0.194, "highest_NQR_line_MHz": 0.147}, "H8": {"Vzz_1e21_V_per_m2": 2.21, "asymmetry": 0.17, "isotope": "2H", "quadrupole_coupling_size_MHz": 0.153, "highest_NQR_line_MHz": 0.121}, "O1": {"Vzz_1e21_V_per_m2": 15.6, "asymmetry": 0.36, "Vzz_axis": "at 29° to its shortest bond (to C)", "isotope": "17O", "quadrupole_coupling_size_MHz": 9.66, "highest_NQR_line_MHz": 2.83}, "O2": {"Vzz_1e21_V_per_m2": 12.4, "asymmetry": 0.16, "Vzz_axis": "at 46° to the line to its nearest atom, an H", "isotope": "17O", "quadrupole_coupling_size_MHz": 7.68, "highest_NQR_line_MHz": 2.29}, "O3": {"Vzz_1e21_V_per_m2": -12.8, "asymmetry": 0.37, "Vzz_axis": "at 86° to its shortest bond (to C)", "isotope": "17O", "quadrupole_coupling_size_MHz": 7.95, "highest_NQR_line_MHz": 2.33}, "S1": {"Vzz_1e21_V_per_m2": -19.6, "asymmetry": 0.7, "isotope": "33S", "quadrupole_coupling_size_MHz": 32.8, "highest_NQR_line_MHz": 17.7}, "S2": {"Vzz_1e21_V_per_m2": -21.0, "asymmetry": 0.87, "isotope": "33S", "quadrupole_coupling_size_MHz": 35.3, "highest_NQR_line_MHz": 19.8}}}, "structure": {"cell": {"a": 4.641, "b": 14.476, "c": 11.655, "beta": 100.96}, "sites": [["C", "4e", 0.0268, 0.0822, 0.2105], ["C", "4e", 0.1746, 0.5046, 0.6808], ["C", "4e", 0.1918, 0.2116, 0.5007], ["C", "4e", 0.347, 0.1202, 0.5033], ["C", "4e", 0.3523, 0.6819, 0.3887], ["H", "4e", 0.0198, 0.562, 0.666], ["H", "4e", 0.0067, 0.2105, 0.4263], ["H", "4e", 0.0836, 0.5734, 0.2153], ["H", "4e", 0.1028, 0.2193, 0.5802], ["H", "4e", 0.1771, 0.1408, 0.2282], ["H", "4e", 0.2689, 0.005, 0.1028], ["H", "4e", 0.3505, 0.523, 0.7535], ["H", "4e", 0.3192, -0.0051, 0.5531], ["O", "4e", 0.1978, 0.6052, 0.3909], ["O", "4e", 0.2295, 0.0579, 0.5617], ["O", "4e", 0.4528, 0.6047, 0.0494], ["S", "4e", 0.3207, 0.7422, 0.7822], ["S", "4e", 0.4025, 0.1891, 0.9773]], "relaxed_in": "r²SCAN+rVV10", "starting_structure": "a measured one from the Crystallography Open Database"}, "ground_state": {"method": "r²SCAN+rVV10", "program": "dft", "energy_above_hull_meV_per_atom": 175, "magnetic_order": "none"}, "notes_on_the_results": {"notes": ["By Löwdin's projections, O1's p orbital along the axis of Vzz holds 1.27 electrons, and the two across it 1.69 each on average; O2's p orbital along the axis of Vzz holds 1.36 electrons, and the two across it 1.73 each on average; O3's p orbital along the axis of Vzz holds 1.80 electrons, and the two across it 1.49 each on average. These counts move charge from anions to cations, so they compare only between sites with like neighbours, and to about 0.03 electron. In our tests such counts followed large changes of a gradient, but not always those of about 10%.", "Where the asymmetry is near 1, Vzz's sign and axis say little.", "The remaining notes are on the crystal's structure and ground state.", "Its volume ends 6% smaller than in the measured structure from which it began. The calculation leaves out thermal and zero-point expansion."]}, "run_times": {"this_property": ["r²SCAN+rVV10 single point with electric field gradients (72 atoms, 56 k-points): 26 s on 16 vCPUs (Intel Xeon).", "r²SCAN+rVV10 single point (72 atoms, 56 k-points): 43 s on 16 vCPUs (Intel Xeon).", "Together these used 18 vCPU-minutes."]}}